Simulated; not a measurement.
{"formula": "Li4P2S6", "space_group": "P-3m1", "property": "band gap", "method": {"name": "HSE06, without phonons or spin–orbit coupling, but for the values that name the coupling", "program": "dft", "known_error": "In our tests on 150 semiconductors to which it gave 1 to 4 eV, HSE06 missed the measured gap by 0.3 eV on average, and was up to about 1 eV too narrow in ionic ones."}, "notes": ["HSE06's band edges were sought on its k-mesh, at points where the ground state's bands lie at or near their edges, and where its own levels pointed to a narrower gap. So a place that symmetry doesn't fix is usually taken from those bands, and is only rough.", "Coordinates of k are in the reciprocal axes of the conventional cell."], "caution": "The crystal's structure or ground state is in some doubt; see the notes after the results.", "values": {"band_gap_eV": 3.72, "gap_type": "indirect", "valence_top_at": "Γ", "conduction_bottom_at": "near k = (0, 0, 0.29)", "least_direct_gap_eV": 3.76, "least_direct_gap_at": "near k = (0, 0, 0.05)", "band_gap_with_spin_orbit_eV": 3.72}, "measured": ["Measured on Li4P2S6 (trigonal P321): band gap 3.74 eV (powder, diffuse reflectance spectroscopy)."], "structure": {"cell": {"a": 10.54, "c": 6.609}, "sites": [["Li", "6g", 0.3332, 0, 0], ["Li", "6h", 0.3334, 0, 0.5], ["P", "2c", 0, 0, 0.1697], ["P", "2d", "1/3", "2/3", 0.3238], ["P", "2d", "1/3", "2/3", 0.6652], ["S", "6i", 0.1082, 0.8918, 0.2412], ["S", "6i", 0.2253, 0.7747, 0.739], ["S", "6i", 0.4416, 0.5584, 0.2532]], "relaxed_in": "r²SCAN", "starting_structure": "a measured one from the Crystallography Open Database"}, "ground_state": {"method": "r²SCAN", "program": "dft", "energy_above_hull_meV_per_atom": 0, "band_gap_eV": 3.06, "magnetic_order": "none"}, "notes_on_the_results": {"notes": ["At their nearest, the two edges' k-points lie 0.27 Å⁻¹ apart.", "Spin–orbit coupling doesn't change the gap in r²SCAN on this structure, and so is taken not to change HSE06's.", "The remaining notes are on the crystal's structure and ground state.", "The crystal's relaxation began in space group P321 with 36 atoms in the primitive cell, and ended within 0.03 Å of the higher symmetry of space group P-3m1.", "Learned potentials relaxed some other structures of this formula and put them higher, and DFT didn't calculate them, so one may still be lower."]}, "run_times": {"this_property": ["HSE06 single point with band energies (36 atoms, 9 k-points, bands at 6 k-points): 33 s on 16 vCPUs (AMD EPYC).", "r²SCAN+SOC single point with band energies (36 atoms, 18 k-points, with a search for the band edges over many further k-points): 18 s on 16 vCPUs (AMD EPYC).", "Together these used 14 vCPU-minutes.", "Of these, the runs added for a study of the band edges with spin–orbit coupling (methods run: r²SCAN+SOC) used 4.8 vCPU-minutes.", "A calculation may also rest on runs that weren't added for it."]}}